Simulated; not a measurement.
{"formula": "HfCoGa", "space_group": "P-62m", "property": "phonon spectrum", "method": {"name": "harmonic phonons by finite displacements in r²SCAN", "program": "The DFT code for the forces and phonopy 4.13 for the interpolation, with our own scripts for the force constants and sums", "known_error": "In our tests on crystals that r²SCAN makes magnetic metals, the highest optical frequency at Γ, without any longitudinal shift, was typically 4% from the measured one and at worst 19% (12 crystals), but it gave a stable ferromagnet (hcp Co) a large imaginary mode in two programs."}, "notes": ["The force constants are from frozen waves at 6 distinct wavevectors, on a superlattice that is at least 12 Å across.", "Its magnetic state has less symmetry than its space group, as has any distortion that comes with it, which can split modes, and where it makes two kinds of one named point, the softer is listed.", "The electrons are smeared by 0.15 eV, which weakens any anomaly that comes from the Fermi surface.", "The sums over the modes are given whether or not the crystal survives to each temperature, and leave out anharmonicity, thermal expansion, the electrons' part and the spins' part.", "The forces are those of its calculated ferrimagnetic order at 0 K.", "The k-points can move a metal's low modes far: in our tests a denser mesh raised one by half in one metal, and made a large imaginary one real in another.", "The spectrum is that of this magnetic state, and weak moments that the real metal lacks could hide an instability.", "An instability that the Fermi surface causes between the calculated wavevectors could be missed, as could a weak one to a uniform strain.", "The Debye temperature is that of a Debye spectrum with the same mean frequency, and can lie far from the usual one, which rests on the sound waves.", "The dispersion's lines are in the reciprocal axes of the conventional cell, and run from Γ up to the wave that doubles the primitive cell. A point with * is interpolated, which is least sure for the lowest branches, and can make a real mode imaginary. The moments make some equivalent directions unlike. Each line is only one of those, and its indices don't say which.", "The values leave out spin–orbit coupling.", "The remaining notes are on the crystal's structure and ground state.", "r²SCAN can give a metal moments that are too large, or that the real one lacks, and can choose the wrong order."], "caution": "The crystal's structure or ground state is in some doubt; see the notes after the results.", "structure": {"cell": {"a": 6.967, "c": 3.229}, "sites": [["Hf", "3f", 0.398, 0, 0], ["Co", "1a", 0, 0, 0], ["Co", "2d", "1/3", "2/3", 0.5], ["Ga", "3g", 0.7329, 0, 0.5]], "relaxed_in": "r²SCAN", "starting_structure": "a calculated one from the Materials Project"}, "values": {"has_imaginary_modes": false, "highest_frequency_cm-1": 261, "optical_frequencies_at_gamma_cm-1": [93, 109, 113, 113, 114, 114, 145, 145, 152, 166, 166, 186, 186, 195, 199, 207, 208, 208, 222, 222, 222, 223, 247, 247], "frequencies_at_zone_boundary_cm-1": {"M": [63, 70, 78, 81, 85, 105, 108, 111, 126, 141, 143, 145, 169, 173, 177, 179, 191, 197, 199, 201, 208, 214, 222, 233, 238, 247, 249], "L": [67, 77, 82, 105, 107, 109, 109, 129, 134, 156, 161, 162, 169, 181, 182, 186, 189, 201, 202, 205, 219, 222, 226, 229, 232, 234, 261], "A": [80, 80, 97, 102, 106, 106, 130, 130, 131, 155, 168, 168, 171, 176, 176, 180, 184, 198, 198, 199, 220, 220, 233, 233, 235, 235, 261]}, "dispersion_cm-1": {"(ζ, 0, 0)": {"ζ = 0": [0, 0, 0, 93, 109, 113, 113, 114, 114, 145, 145, 152, 166, 166, 186, 186, 195, 199, 207, 208, 208, 222, 222, 222, 223, 247, 247], "ζ = 1/4*": [35, 42, 63, 86, 95, 106, 112, 114, 123, 143, 145, 148, 167, 171, 180, 184, 196, 197, 199, 202, 208, 219, 222, 228, 232, 247, 248], "ζ = 1/2": [63, 70, 78, 81, 85, 105, 108, 111, 126, 141, 143, 145, 169, 173, 177, 179, 191, 197, 199, 201, 208, 214, 222, 233, 238, 247, 249]}, "(ζ, ζ, 0)": {"ζ = 0": [0, 0, 0, 93, 109, 113, 113, 114, 114, 145, 145, 152, 166, 166, 186, 186, 195, 199, 207, 208, 208, 222, 222, 222, 223, 247, 247], "ζ = 1/3*": [70, 70, 77, 87, 87, 95, 115, 116, 116, 142, 143, 144, 169, 171, 172, 186, 188, 198, 199, 201, 209, 221, 222, 223, 243, 248, 248], "ζ = 1/2": [63, 70, 78, 81, 85, 105, 108, 111, 126, 141, 143, 145, 169, 173, 177, 179, 191, 197, 199, 201, 208, 214, 222, 233, 238, 247, 249]}, "(0, 0, ζ)": {"ζ = 0": [0, 0, 0, 93, 109, 113, 113, 114, 114, 145, 145, 152, 166, 166, 186, 186, 195, 199, 207, 208, 208, 222, 222, 222, 223, 247, 247], "ζ = 1/4": [73, 73, 78, 98, 98, 105, 108, 121, 121, 152, 155, 155, 174, 181, 181, 192, 193, 193, 196, 207, 214, 214, 222, 222, 245, 245, 248], "ζ = 1/2": [80, 80, 97, 102, 106, 106, 130, 130, 131, 155, 168, 168, 171, 176, 176, 180, 184, 198, 198, 199, 220, 220, 233, 233, 235, 235, 261]}}, "density_of_states": {"bin_width_cm-1": 20, "percent_of_modes": [0, 0, 1, 6, 9, 10, 7, 9, 10, 18, 10, 12, 7, 1]}, "mean_frequency_cm-1": 165, "mean_frequency_by_element_cm-1": {"Hf": 117, "Co": 198, "Ga": 179}, "debye_temperature_of_the_mean_frequency_K": 316, "widest_gap_cm-1": 0, "zero_point_energy_meV_per_atom": 30.6, "vibrational_free_energy_meV_per_atom": {"50 K": 30, "100 K": 27, "200 K": 8, "298 K": -21, "600 K": -154, "1000 K": -390}, "vibrational_entropy_J_per_K_mol_atoms": {"50 K": 2.8, "100 K": 10.6, "200 K": 24.0, "298 K": 33.2, "600 K": 50.1, "1000 K": 62.7}, "isochoric_heat_capacity_J_per_K_mol_atoms": {"50 K": 6.6, "100 K": 15.9, "200 K": 22.0, "298 K": 23.5, "600 K": 24.6, "1000 K": 24.8}, "isochoric_specific_heat_at_298_K_J_per_g_K": 0.23, "mean_on_site_force_constant_N_per_m": {"Hf": 162, "Co": 143, "Ga": 141}, "rms_displacement_along_one_axis_at_298_K_Å": {"Hf": 0.067, "Co": 0.069, "Ga": 0.073}, "rms_displacement_along_one_axis_at_0_K_Å": {"Hf": 0.03, "Co": 0.04, "Ga": 0.039}, "rms_displacement_by_axis_at_298_K_Å": {"Hf": {"c": 0.061, "perpendicular to c": 0.07}, "Co": {"c": 0.074, "perpendicular to c": 0.066}, "Ga": {"c": 0.08, "perpendicular to c": 0.069}}}, "ground_state": {"method": "r²SCAN", "program": "dft", "energy_above_hull_meV_per_atom": 0, "magnetic_order": "ferrimagnetic", "kind_of_order_is_decided_in_this_method": false}, "notes_on_the_results": {"notes": ["The zone's boundary is listed only where a wave doubles the cell. The softest mode there has 70% of its kinetic energy on Hf, 20% on Ga and 10% on Co, and moves the atoms mostly perpendicular to c. Hf moves furthest.", "The spectrum has no gap wider than 6 cm⁻¹.", "The remaining notes are on the crystal's structure and ground state.", "The magnetic order is undecided, since most of the net moment is that of Co spins, alone or in chains or layers, on which the other spins' couplings largely cancel, and no order was obtained that differs only in that these alternate."]}, "run_times": {"this_property": ["r²SCAN single point, 57 runs (spin-polarised): from 37 s (9 atoms, 768 k-points) to 16 min (36 atoms, 192 k-points) on 16 vCPUs, summing to 3.7 h.", "r²SCAN single point, 14 runs (36 atoms, 192 k-points, spin-polarised): 3.9 to 9.0 min each on 32 vCPUs, summing to 81 min.", "phonopy, phonon spectrum and thermal properties from given force constants (9 atoms): 2 s on 4 vCPUs (Intel Xeon).", "phonopy, phonon density of states from given force constants (9 atoms): 2 s on 4 vCPUs (Intel Xeon).", "phonopy, phonon dispersion from given force constants (9 atoms): 1 s on 4 vCPUs (Intel Xeon).", "Together these used 102 vCPU-hours."]}}